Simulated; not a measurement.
{"what": "the Al 2p, O 1s and N 1s XPS lines at a defect", "defect": "Al in place of Hf", "place": "3.1 Å from the electrode's outer plane at interface 1, in the amorphous HfO₂", "stack": "amorphous HfO₂ between TiN(001) electrodes with 5.2 more O per nm²", "series": ["XPS lines: Impurities in place of the oxide's cation at interface 1, in a stack of amorphous HfO₂ between TiN(001) electrodes with 5.2 more O per nm², by the element", "XPS lines: Al in place of the oxide's cation at the interface, for amorphous HfO₂ between electrodes, by the electrode"], "model": "The clean cell has 301 atoms and an area of 116 Å², with sides of 10.8 and 10.8 Å. It repeats the electrode and the oxide with no vacuum, so it's a shorted capacitor with two interfaces, whose outer planes of metal are 20.0 Å apart. The electrode is 5 atomic planes of rock-salt TiN(001). It has r²SCAN's lattice. The oxide has 6 O atoms beyond its formula for each interface. So thin a glass lies partly in layers along the electrodes. In r²SCAN this glass's bands lie about 0.3 eV higher in its middle than near its faces, which a charged defect feels. The learned potential PET-MAD melted the oxide and cooled it over 19 ps to its bulk's density, with springs that kept the electrode whole and the layers from mixing. r²SCAN took the lowest of 3 such stacks, tried 14 local disturbances on it (none of the last round lowered it by over 0.06 eV), and relaxed its atoms and period. It is one model, and a real interface has many structures. A barrier comes from a straight line through the oxide's inner potentials, extended towards the metal, though in a glass they can bend. ", "method": "XPS binding energies by ΔSCF in VASP 6.6.1, with plane waves to 420 eV and PAW potentials, in the meta-GGA r²SCAN, the meta-GGA LAK and the GGA PBEsol, each self-consistent. A binding energy is the total energy with one core electron taken from one atom, less the ground state's, with the atoms held. The valence electrons relax about the hole. The hole is spherical and has no spin, and the other core electrons are frozen, so there are no multiplets, spin–orbit splittings, satellites or widths. The structures were relaxed beforehand in our DFT code's r²SCAN. The runs have the one k-point (¼, ¼, 0), 0.2 eV of Gaussian smearing and no spin. The electron goes to the Fermi level, so the cell stays neutral. The hole's periodic images are removed by this study's own model of a Gaussian charge between grounded plates, with the oxide's calculated optical permittivity. The metal's electrons screen the hole, partly on its own atom, whose gain is counted in the bands within about 1 eV of the Fermi level. Holes are made only in the metal and within about 5.5 Å of it, since in so small a cell a further one and its images can pull the oxide's conduction band down to the Fermi level. The defect has the lowest form that a search found near its site, from starts that were built by rule or proposed by learned potentials. It's named as it was built, and its bonds show what it became. Only a few of the added and near atoms have a hole. Most near ones were picked for a bond to an added atom or for the largest change of their potential in our DFT code, so they aren't typical. The Fermi level sets its charge. Its own images are removed by that model too, with the static permittivity and a charge that is fitted to the far atoms' levels. The PAW files are Al_GW, Hf_sv_GW, N, O and Ti_sv. Where mixing didn't settle, a run went on by direct minimisation, and any error from FEXCP is that first try's.", "known_errors": "Against measurements, this study's HSE06 values (r²SCAN's at metals) were off on average by 0.32 eV (28.4%) in 55 shifts of atoms at interfaces or defects (with the right sign in 50 of the 51 of 0.3 eV or more), 0.33 eV (12.1%) in 16 shifts between layers (with the right sign in 16 of the 16 of 0.3 eV or more) and 0.42 eV (42% of a typical shift of 1 eV) in 38 lines counted from another element's or from a metal's Fermi level. Our marks are 25% with nine right signs in ten for each of the first two groups, and 0.5 eV for the third. By those, the first misses. Without GeO₂'s values, whose miss led us to change Ge's PAW file, the first group was 0.29 eV (26.6%) off, and the first misses. 49 more measured values have no calculated one. A measured peak's assignment to a bonding is itself often inferred, and some were measured on another shell, as Ga's and Ge's 3d. Of the shifts in the first two groups, O's 12 were 0.50 eV (32.1%) off. As a test of the frozen core, HSE06's shifts between gas molecules were set against all-electron ΔSCF in PySCF: Al 2p was, on average over 2 shifts, 0.15 eV (12%) off; O 1s was, on average over 15 shifts, 0.02 eV (1%) off; N 1s was, on average over 5 shifts, 0.07 eV (2%) off. The oxide's binding energies include this model's interface dipole, and are probably too high: against 18 measurements, such stacks' barriers for electrons in our DFT code's HSE06 were 0.8 eV off on average (25%) with oxidised interfaces and 1.3 eV (42%) with stoichiometric ones, mostly too low. In r²SCAN, in two stacks on Ru, a 4 × 4 mesh of k-points lowered the metal's line by 0.12 to 0.13 eV, which can be most of a metal atom's shift, and six of the oxide's by up to 0.06 eV (6% of a shift of 1 eV). In four stacks, twice the area moved eight of the oxide's lines by −0.07 to +0.12 eV. It raised most those whose hole draws part of an electron into the oxide, as happens where the barrier is low. ", "notes": ["With the defect, 8 bonds beyond the defect's own atoms have formed or broken, so the changes include a rearrangement of the stack.", "In r²SCAN this glass's bands lie about 0.3 eV higher in its middle than near its faces, which a charged defect feels. "], "conventions": "A shift is positive where the binding energy is higher, and counts from a layer's mean line in the clean stack: O 1s from that of the amorphous HfO₂ and N 1s from that of the electrode. A mean line is that of the layer's regular inner atoms, with their mean initial state and the mean screening of up to three of them. In the oxide they are those 3 to 5.5 Å from the metal, which screens them more than it would a thick film, and so unevenly that this zero is uncertain by a few tenths of an eV. A shift's initial-state part is that of the core's Kohn–Sham level in the ground state, and its final-state part is the rest, which comes from how the hole is screened. Each binding energy is calculated as a difference from the same line in a gas, and put on an absolute scale by the measured Al 2p at 79.33 eV in Al(C₅H₇O₂)₃ (as given in Schaaf, Lawrence Berkeley Laboratory preprint LBL-4176, 1975, on an old scale that is probably about 0.2 eV low), O 1s at 539.9 eV in H₂O (as given in Huang, J. Chem. Theory Comput., 20, 7990, 2024) and N 1s at 405.56 eV in NH₃ (as given in Huang, J. Chem. Theory Comput., 20, 7990, 2024). A shift uses no measured value. Bader charges are our DFT code's, in r²SCAN, without the hole. Atoms keep their numbers in the clean stack. A depth counts from the plane that divides two layers, which an interface's own atoms can lie on either side of. Added atoms follow the last. A change is an atom's binding energy with the defect, less its own in the clean stack. Places in Å count from the defect's centre, with z across the layers.", "mean_lines_of_the_clean_stack": [{"line": "N 1s", "layer": "electrode", "inner_atoms": 13, "of_which_a_hole_counts_in_the_mean": 1, "shift_eV": "the zero", "N 1s binding energy from the Fermi level, eV": {"r²SCAN": 397.29, "LAK": 397.24, "PBEsol": 397.5}, "standard_deviation_of_their_initial_state_shifts_in_PBEsol_eV": 0.02}, {"line": "O 1s", "layer": "amorphous HfO₂", "inner_atoms": 31, "of_which_a_hole_counts_in_the_mean": 3, "shift_eV": "the zero", "O 1s binding energy from the Fermi level, eV": {"r²SCAN": 530.04, "LAK": 530.01, "PBEsol": 530.18}, "standard_deviation_of_their_initial_state_shifts_in_PBEsol_eV": 0.27, "part of the line that is screening by the other layers, in the continuum model, eV": -0.31}], "the_same_atoms_in_the_clean_stack": [{"atom": "O286", "place": "4.1 Å into the amorphous HfO₂ from the electrode's outer plane at interface 1", "bonds_angstrom": {"Hf191": 1.992, "Hf280": 2.043, "Hf160": 2.146}, "bond_angles_degrees": [101, 108, 112], "bader_charge": -1.29, "O 1s shift, eV": {"r²SCAN": -0.43, "LAK": -0.43, "PBEsol": -0.41}, "parts_of_PBEsol's_shift_eV": {"initial_state": -0.42, "final_state": 0.01}, "O 1s binding energy from the Fermi level, eV": {"r²SCAN": 529.61, "LAK": 529.58, "PBEsol": 529.77}, "its_gain_of_electrons_with_the_hole_in_r²SCAN": 0.0}, {"atom": "N105", "place": "in the electrode's outer plane at interface 1", "bonds_angstrom": {"Ti81": 2.101, "Ti123": 2.127, "Ti130": 2.144, "Ti110": 2.176, "Ti109": 2.176, "Hf191": 2.746}, "bader_charge": -1.73, "N 1s shift, eV": {"r²SCAN": -0.74, "LAK": -0.77, "PBEsol": -0.69}, "parts_of_PBEsol's_shift_eV": {"initial_state": -0.55, "final_state": -0.14}, "N 1s binding energy from the Fermi level, eV": {"r²SCAN": 396.55, "LAK": 396.47, "PBEsol": 396.81}}], "with_the_defect": [{"place": "3.1 Å into the amorphous HfO₂ from the electrode's outer plane at interface 1", "new_bonds_angstrom": {"N127–Hf164": 2.54, "Hf157–O224": 2.53, "Hf164–O287": 2.07, "O213–Al302": 1.79, "O220–Al302": 1.85, "Hf266–O268": 2.17, "O275–Al302": 1.92, "O283–Al302": 1.9, "O286–Al302": 1.76}, "broken_bonds_angstrom": {"Hf164–O213": 3.0, "Hf164–O233": 3.27, "Hf199–O287": 2.97, "Hf266–O294": 2.93}, "atoms_with_a_hole": [{"atom": "Al302", "which": "added", "place": "3.1 Å into the amorphous HfO₂ from the electrode's outer plane at interface 1", "bonds_angstrom": {"O286": 1.765, "O213": 1.793, "O220": 1.849, "O283": 1.901, "O275": 1.918}, "bader_charge": 2.6, "Al 2p binding energy from the Fermi level, eV": {"r²SCAN": 73.95, "LAK": 73.98, "PBEsol": 73.96}, "its_gain_of_electrons_with_the_hole_in_r²SCAN": 0.0}, {"atom": "O286", "which": "bonded to the added Al", "place": "4.0 Å into the amorphous HfO₂ from the electrode's outer plane at interface 1", "bonds_angstrom": {"Al302": 1.765, "Hf280": 2.026, "Hf160": 2.081}, "bond_angles_degrees": [108, 113, 136], "bader_charge": -1.44, "O 1s shift, eV": {"r²SCAN": -0.38, "LAK": -0.37, "PBEsol": -0.36}, "parts_of_PBEsol's_shift_eV": {"initial_state": -0.7, "final_state": 0.34}, "O 1s binding energy from the Fermi level, eV": {"r²SCAN": 529.66, "LAK": 529.64, "PBEsol": 529.82}, "its_gain_of_electrons_with_the_hole_in_r²SCAN": 0.0, "change_eV": {"r²SCAN": 0.05, "LAK": 0.06, "PBEsol": 0.05}, "parts_of_PBEsol's_change_eV": {"initial_state": -0.28, "final_state": 0.33}}, {"atom": "N105", "which": "3.5 Å from the defect's centre", "place": "in the electrode's outer plane at interface 1", "bonds_angstrom": {"Ti130": 2.054, "Ti81": 2.06, "Ti110": 2.122, "Ti123": 2.153, "Ti109": 2.173}, "bader_charge": -1.67, "N 1s shift, eV": {"r²SCAN": -0.91, "LAK": -0.93, "PBEsol": -0.86}, "parts_of_PBEsol's_shift_eV": {"initial_state": -0.77, "final_state": -0.09}, "N 1s binding energy from the Fermi level, eV": {"r²SCAN": 396.38, "LAK": 396.3, "PBEsol": 396.64}, "change_eV": {"r²SCAN": -0.17, "LAK": -0.16, "PBEsol": -0.17}, "parts_of_PBEsol's_change_eV": {"initial_state": -0.22, "final_state": 0.05}}], "near_atoms_angstrom": {"Al302": [0.0, 0.0, 0.0], "O286": [-1.46, -0.46, 0.87], "O213": [1.33, -0.53, 1.08], "O220": [1.05, 0.8, -1.3], "O283": [0.11, 1.68, 0.88], "O275": [-0.71, -1.31, -1.21], "Hf131": [1.31, 1.31, 2.49], "Hf160": [-2.69, -1.75, -0.21], "Hf164": [2.97, 1.26, -0.68], "O196": [-0.73, 0.55, 3.27], "Ti109": [-0.64, -1.48, -3.01], "O291": [-1.35, 2.91, -1.19], "Ti130": [0.94, 0.99, -3.16], "O230": [-3.23, 0.24, -1.22], "N105": [-1.07, 0.63, -3.28], "Hf280": [-2.55, 0.32, 2.4], "Hf211": [1.75, -2.1, 2.23]}, "PBEsol's initial-state changes of the near atoms' lines, with no hole, eV": {"O286 1s": -0.28, "O213 1s": -0.29, "O220 1s": -0.14, "O283 1s": -0.11, "O275 1s": 0.01, "Hf131 4f": 0.09, "Hf160 4f": 0.04, "Hf164 4f": -0.04, "O196 1s": 0.03, "Ti109 2p": 0.0, "O291 1s": -0.14, "Ti130 2p": -0.06, "O230 1s": -0.25, "N105 1s": -0.22, "Hf280 4f": 0.07, "Hf211 4f": -0.24}}], "agreement_of_the_functionals_on_the_changes": {"margin": 0.1, "all methods": {"on_each_atom's_sign": {"agree": 1, "disagree": 0, "too_close_to_tell": 1}, "on_each_pair's_order": {"agree": 1, "disagree": 0}}, "LAK against r²SCAN": {"on_each_atom's_sign": {"agree": 1, "disagree": 0, "too_close_to_tell": 1}, "on_each_pair's_order": {"agree": 1, "disagree": 0}, "mean_difference": 0.01, "mean_absolute_difference_as_percent_of_the_mean_size": 9.1, "mean_absolute_difference_in_changes_between_atoms_as_percent_of_their_mean_size": 0.0}, "PBEsol against r²SCAN": {"on_each_atom's_sign": {"agree": 1, "disagree": 0, "too_close_to_tell": 1}, "on_each_pair's_order": {"agree": 1, "disagree": 0}, "mean_difference": 0.0, "mean_absolute_difference_as_percent_of_the_mean_size": 0.0, "mean_absolute_difference_in_changes_between_atoms_as_percent_of_their_mean_size": 0.0}}, "median minutes for one hole on 32 CPUs, with each functional starting from the last one's orbitals": {"PBEsol": 14.3, "r²SCAN": 9.2, "LAK": 8.1}, "run_times": ["single points of the ground state in VASP, in PBEsol, then r²SCAN, then LAK, 2 runs (301 atoms): 1,495 to 3,814 s each on 32 vCPUs (AMD EPYC, Intel Xeon).", "single points with a core hole in VASP, in PBEsol, then r²SCAN, then LAK, 8 runs (301 atoms): 1,243 to 2,155 s each on 32 vCPUs (AMD EPYC, Intel Xeon)."]}